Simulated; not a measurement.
{"formula": "VPd8Zn2", "space_group": "C2/m", "property": "magnetic ground state among collinear orders", "method": {"name": "r²SCAN", "program": "dft", "known_error": "On metals of V to Ni other than oxides and halides in our tests, it told rightly whether a magnet has a net moment or is an antiferromagnet in 82 of 96, made strong magnets' net moments 14% too large on average, and gave moments to 13 of 22 that have no magnetic order. Its competing phases and elements may have used any of our builds. Put on one zero, their energies agreed within 0.13 meV per atom in nine of ten, but about one magnetic run in fifty ended in another state."}, "notes": ["The moments are spins alone, and a site's is that within a sphere whose radius is about 0.4 of its atom's shortest bond.", "A label such as Pd1 counts that element's sites, in the structure's order.", "Plain r²SCAN's moments in the antiferromagnetic metals that we tested were about right where the measured ones are large, but 1 to 2 μB too high where those are about 2 μB or less. Plain r²SCAN also gives moments, small or large, to many metals that have no magnetic order."], "caution": "Some of these results are doubtful; see the notes after them.", "values": {"magnetic_order": "antiferromagnetic", "kind_of_order_is_decided_in_this_method": true, "net_moment_μB_per_formula_unit": 0.0, "site_moments_μB": {"V": [1.7, -1.7], "Pd1": [0.04, -0.04]}, "list_of_orders": [{"order": "the ground state's order (spins opposed in all of the V–V pairs at 3.98 Å, all at 6.12 Å and half at 7.15 Å)", "energy_meV_per_magnetic_atom": -4.7}, {"order": "parallel spins", "energy_meV_per_magnetic_atom": 0}, {"order": "spins opposed in all of the V–V pairs at 3.98 Å, none at 6.12 Å and half at 7.15 Å", "energy_meV_per_magnetic_atom": 5.1}, {"order": "spins opposed in none of the V–V pairs at 3.98 Å, half at 6.12 Å and none at 7.15 Å", "energy_meV_per_magnetic_atom": 17.7}]}, "structure": {"cell": {"a": 13.717, "b": 3.98, "c": 6.128, "beta": 107.11}, "sites": [["V", "2a", 0, 0, 0], ["Pd", "4i", 0.0986, 0, 0.4571], ["Pd", "4i", 0.1791, 0, 0.9215], ["Pd", "4i", 0.3582, 0, 0.8072], ["Pd", "4i", 0.4572, 0, 0.2701], ["Zn", "4i", 0.2777, 0, 0.3538]], "relaxed_in": "r²SCAN", "starting_structure": "a calculated one from the Alexandria database"}, "ground_state": {"method": "r²SCAN", "program": "dft", "energy_above_hull_meV_per_atom": 42}, "notes_on_the_results": {"notes": ["By their coarse meshes of k-points, the list's energies can be several meV off.", "Spins are opposed in all of the V–V pairs at 3.98 Å. The spins form alternating (1 1 −1) layers, 3.3 Å apart.", "This is the lowest state found from eight collinear starts. The list's distances and energies, per V, are from rougher runs with fewer k-points, on the structure relaxed from parallel spins. With the two compared states relaxed and with the full k-points, this state lies 6.9 meV per V below parallel spins. The list leaves out further states, from +18.6 up.", "By our own fit to the orders' energies, the couplings compete. So a non-collinear order, which this search leaves out, may be lower."]}}